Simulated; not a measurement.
{"material": "amorphous SiO₂/largely crystalline HfO₂ with an oxide layer of Bi", "family": "dipole layers between amorphous silica and largely crystalline hafnia", "design": {"dopant": "Bi", "codopant": null, "share": 50}, "added_cations_1e14_per_cm2": {"Bi": 7.26}, "method": "Learned potentials made this structure. NEP89 quenched the two films, and PET-MAD relaxed them, and then, with every mass set to 25 u, melted the middle of the stack at 5000 K, held it at 3200 K for 4.5 ps, cooled it to 1400 K in 9 ps and then to 100 K, and relaxed it. r²SCAN at 500 eV (PAW, Γ point, dipole correction) then relaxed it for up to 12 steps, towards 0.12 eV/Å. Atoms tagged 0 stayed where the potentials put them, and those tagged 2 moved as one body. The undoped stacks' and crystalline oxides' values were calculated beforehand in the DFT code, with the same PAW files. A threshold shift is the vacuum step of a blank, which is the same stack with a layer of HfO₂, less this stack's.", "check_against_measurements": "This method missed its check: for six elements, differences between mean shifts were 0.32 V off, where 0.25 was allowed and predicting no change gives 0.44. That supports a large change's direction, and not its size. The other quantities are unchecked. No measured shift was compared for Bi.", "limits": "There is no silicon channel, gate metal or fixed charge, and the layer was put at the interface by hand. The potentials have no explicit long-range electrostatics. PET-MAD's energies favour large dipoles more than r²SCAN's do, so it probably exaggerates differences between layers. The slab's free faces can set its gap. The melt's height is fixed by an assumed volume for each oxide, which the added thickness mostly repeats.", "note": "This is one small glass. Its step scatters from glass to glass by 0.6 to 1.2 V, depending on the layer, so only the mean of many is a prediction. A state's shares are as the DFT code divides it among the atoms, and another division would give other shares.", "zero_of_the_shifts": "The blank only adds HfO₂ to HfO₂, which should shift nothing, yet its vacuum step lies 0.26 ± 0.05 V from that of the stack with no layer, for an unknown cause. So the zero of these shifts is unsure by about that much, and those from the blank were mostly more negative than the measured ones.", "threshold_shift_of_all_cells_V": {"mean": -0.673, "standard_error": 0.064, "cells": 128, "mean_from_the_stack_with_no_layer": -0.408}, "r2SCAN": {"vacuum_step_hafnia_less_silica_eV": -0.034, "slab_gap_eV": 3.137, "highest_filled_state_shares": {"O": 0.95, "Si": 0.0, "Hf": 0.05, "Bi": 0.0}, "lowest_empty_state_shares": {"O": 0.41, "Si": 0.01, "Hf": 0.01, "Bi": 0.56}, "threshold_shift_V": -1.459, "largest_force_left_eV_per_angstrom": 0.114, "dopants": {"Bi": {"effective_coordination_number": 3.34, "oxygen_bond_angstrom": 2.141, "share_of_its_oxygens_on_Si": 0.61, "share_of_its_oxygens_on_Hf": 0.39}}, "Si_O_Si_bridges": 41, "oxygens_on_one_Si": 14, "O_O_bonds": 0}, "HSE06_on_that_structure": {"vacuum_step_hafnia_less_silica_eV": -0.059, "slab_gap_eV": 4.051}, "structure_from_the_learned_potentials": {"cell_angstrom": [10.5, 10.5, 30.0], "elements": "O Si Si O O Si Si O O Si O O Si O O O O O Si O O O O O O O O O Si O O Si O O O Si Si O O O Si O O O Si O O Si O O Si Si Si O Si O O O O Si O O Si Si Si O Si Si O O O O Hf Hf O Hf Hf O O O Hf Hf O O O O O O O O O O Hf O O O Hf Hf Hf O O O O O O Hf O Hf O O O O O O O O O Hf Hf Hf O O O Hf O O O Hf O O Hf Hf Hf O O Hf O O Hf O O Hf O Hf Bi Bi O O Bi O Bi O O O Bi O Bi O Bi O O Bi O O", "tags": "10001011111010010011000010101010111011110000100001011100011010100010011012111211221212221212222112122111222112121122222121111112121121222211112211111111111111111111", "positions_angstrom": [[0.893, 8.251, 9.799], [2.773, 7.508, 6.242], [5.548, 6.995, 7.046], [3.584, 1.217, 7.987], [5.72, 9.335, 14.767], [3.217, 6.475, 8.752], [10.359, 5.082, 10.762], [1.788, 2.197, 10.331], [4.985, 9.677, 9.078], [4.703, 8.882, 13.589], [8.227, 2.446, 9.552], [2.497, 7.604, 7.841], [10.017, 6.363, 15.831], [8.548, 8.969, 6.084], [0.393, 4.509, 6.82], [1.869, 8.276, 12.308], [6.854, 7.806, 7.558], [10.115, 5.268, 9.184], [4.157, 0.537, 9.317], [5.496, 1.975, 13.705], [9.142, 8.653, 8.654], [6.147, 5.694, 6.284], [2.276, 0.732, 5.854], [8.913, 0.657, 7.621], [1.295, 4.45, 11.111], [10.33, 0.14, 5.477], [1.045, 6.23, 15.252], [8.212, 4.478, 7.528], [1.529, 0.664, 10.718], [4.796, 1.503, 5.704], [9.061, 4.292, 11.305], [2.027, 4.667, 6.774], [2.81, 6.728, 10.333], [0.121, 0.144, 10.068], [5.045, 1.786, 9.945], [0.05, 9.358, 9.075], [5.233, 3.4, 9.677], [5.361, 9.026, 12.12], [7.924, 1.368, 14.782], [3.357, 9.854, 13.736], [6.69, 4.342, 6.985], [7.545, 0.778, 5.361], [4.416, 7.71, 6.09], [2.776, 3.269, 6.364], [7.067, 2.341, 13.815], [5.593, 3.934, 8.127], [2.401, 5.958, 5.806], [9.656, 5.201, 7.636], [9.346, 6.672, 7.025], [7.701, 2.344, 12.301], [8.824, 0.057, 6.089], [2.53, 3.428, 11.066], [1.808, 9.646, 13.242], [2.908, 10.474, 10.213], [1.202, 10.078, 6.182], [2.55, 5.073, 8.262], [4.798, 6.534, 8.406], [0.172, 6.522, 11.461], [3.822, 4.003, 10.237], [6.364, 1.635, 6.118], [6.441, 3.947, 10.63], [6.475, 1.238, 7.7], [7.873, 3.221, 10.956], [3.366, 1.736, 6.471], [7.773, 1.135, 8.683], [0.888, 9.844, 7.772], [1.465, 7.423, 11.004], [8.456, 7.984, 7.35], [6.737, 3.186, 5.873], [2.958, 3.182, 12.59], [7.52, 0.045, 9.854], [1.851, 8.677, 5.588], [4.668, 3.124, 20.491], [4.657, 2.175, 24.214], [8.155, 9.741, 19.085], [8.166, 3.099, 20.546], [1.174, 8.42, 20.496], [2.906, 1.027, 24.638], [0.762, 9.55, 14.425], [9.837, 0.134, 17.027], [2.903, 10.093, 23.11], [6.409, 10.091, 23.108], [2.919, 7.259, 20.797], [4.656, 3.428, 22.632], [6.437, 4.582, 20.905], [6.408, 8.718, 24.578], [9.906, 8.717, 24.59], [8.167, 8.68, 22.627], [7.21, 3.792, 14.553], [2.904, 6.279, 24.639], [2.894, 9.827, 20.894], [4.656, 0.704, 22.823], [9.904, 4.838, 23.114], [8.156, 5.956, 22.819], [6.407, 1.026, 24.637], [9.956, 7.289, 20.715], [8.166, 8.347, 20.499], [4.656, 7.426, 24.21], [2.917, 5.777, 19.4], [1.148, 8.68, 22.627], [8.158, 3.43, 22.63], [9.95, 9.818, 20.94], [4.629, 6.984, 18.874], [6.455, 2.021, 20.766], [1.155, 0.707, 22.821], [2.903, 4.839, 23.117], [4.655, 5.953, 22.824], [1.144, 3.119, 20.486], [9.89, 4.577, 20.926], [6.408, 3.468, 24.585], [4.699, 1.69, 19.006], [8.158, 0.707, 22.818], [6.774, 5.192, 16.958], [4.6, 4.509, 19.029], [1.155, 3.429, 22.634], [2.902, 8.719, 24.578], [6.406, 6.278, 24.637], [8.158, 2.174, 24.212], [6.406, 4.84, 23.114], [6.362, 5.8, 19.226], [4.657, 8.678, 22.627], [3.934, 4.551, 14.886], [4.708, 9.683, 19.022], [6.436, 0.538, 19.29], [8.136, 1.776, 18.805], [9.872, 2.009, 20.7], [1.235, 4.52, 19.057], [8.158, 7.426, 24.21], [3.136, 0.238, 17.11], [9.902, 3.466, 24.588], [9.883, 0.519, 19.208], [2.886, 0.619, 19.186], [1.153, 7.427, 24.211], [2.923, 4.573, 21.015], [9.903, 6.274, 24.639], [9.906, 10.088, 23.112], [9.906, 1.023, 24.639], [1.154, 5.954, 22.823], [4.66, 8.365, 20.536], [6.374, 7.257, 20.709], [8.189, 4.385, 18.975], [9.992, 5.832, 19.257], [2.906, 3.468, 24.59], [1.155, 2.173, 24.216], [2.643, 5.873, 13.839], [7.986, 10.046, 15.825], [1.118, 9.723, 18.954], [4.18, 7.363, 13.998], [6.688, 5.766, 14.929], [9.832, 5.301, 17.108], [3.656, 2.489, 14.44], [8.802, 6.002, 14.808], [1.129, 1.716, 18.93], [1.232, 7.001, 18.902], [0.909, 9.215, 16.587], [6.379, 9.8, 20.971], [4.619, 9.28, 16.849], [1.415, 0.421, 12.308], [6.415, 8.837, 10.284], [6.359, 0.05, 17.153], [9.767, 7.854, 16.422], [8.341, 3.684, 16.981], [2.897, 2.069, 20.708], [8.155, 6.885, 19.001]]}, "structure_after_r2SCAN": {"cell_angstrom": [10.5, 10.5, 30.0], "elements": "O Si Si O O Si Si O O Si O O Si O O O O O Si O O O O O O O O O Si O O Si O O O Si Si O O O Si O O O Si O O Si O O Si Si Si O Si O O O O Si O O Si Si Si O Si Si O O O O Hf Hf O Hf Hf O O O Hf Hf O O O O O O O O O O Hf O O O Hf Hf Hf O O O O O O Hf O Hf O O O O O O O O O Hf Hf Hf O O O Hf O O O Hf O O Hf Hf Hf O O Hf O O Hf O O Hf O Hf Bi Bi O O Bi O Bi O O O Bi O Bi O Bi O O Bi O O", "tags": "10001011111010010011000010101010111011110000100001011100011010100010011012111211221212221212222112122111222112121122222121111112121121222211112211111111111111111111", "positions_angstrom": [[0.869, 8.24, 9.809], [2.773, 7.508, 6.242], [5.548, 6.995, 7.046], [3.584, 1.217, 7.987], [5.985, 9.587, 14.481], [3.217, 6.475, 8.752], [10.417, 5.062, 10.759], [1.89, 2.182, 10.3], [5.038, 9.674, 8.99], [4.881, 9.042, 13.454], [8.285, 2.461, 9.475], [2.497, 7.604, 7.841], [10.687, 6.339, 15.722], [8.548, 8.969, 6.084], [0.393, 4.509, 6.82], [1.965, 8.287, 12.269], [6.854, 7.806, 7.558], [10.115, 5.268, 9.184], [4.189, 0.507, 9.289], [5.964, 2.094, 13.864], [9.142, 8.653, 8.654], [6.147, 5.694, 6.284], [2.276, 0.732, 5.854], [8.913, 0.657, 7.621], [1.338, 4.395, 11.118], [10.33, 0.14, 5.477], [1.671, 6.328, 15.021], [8.212, 4.478, 7.528], [1.581, 0.656, 10.674], [4.796, 1.503, 5.704], [9.09, 4.304, 11.278], [2.027, 4.667, 6.774], [2.826, 6.728, 10.322], [0.153, 0.159, 10.042], [5.051, 1.766, 9.938], [0.05, 9.358, 9.075], [5.262, 3.379, 9.682], [5.351, 9.218, 11.919], [8.514, 1.301, 14.643], [3.475, 9.91, 13.649], [6.69, 4.342, 6.985], [7.545, 0.778, 5.361], [4.416, 7.71, 6.09], [2.776, 3.269, 6.364], [7.568, 2.28, 13.775], [5.593, 3.934, 8.127], [2.401, 5.958, 5.806], [9.656, 5.201, 7.636], [9.346, 6.672, 7.025], [7.934, 2.196, 12.174], [8.824, 0.057, 6.089], [2.608, 3.399, 11.087], [1.932, 9.671, 13.176], [2.932, 10.42, 10.157], [1.202, 10.078, 6.182], [2.55, 5.073, 8.262], [4.798, 6.534, 8.406], [0.228, 6.496, 11.467], [3.873, 4.022, 10.235], [6.364, 1.635, 6.118], [6.495, 3.874, 10.636], [6.475, 1.238, 7.7], [7.96, 3.18, 10.908], [3.366, 1.736, 6.471], [7.773, 1.135, 8.683], [0.888, 9.844, 7.772], [1.492, 7.425, 11.004], [8.456, 7.984, 7.35], [6.737, 3.186, 5.873], [3.119, 3.116, 12.58], [7.528, 0.072, 9.865], [1.851, 8.677, 5.588], [5.57, 2.908, 20.263], [5.561, 1.944, 23.982], [9.065, 9.553, 18.878], [9.056, 2.894, 20.33], [2.065, 8.201, 20.266], [3.81, 0.795, 24.407], [0.936, 9.555, 14.401], [10.698, 0.056, 16.835], [3.808, 9.861, 22.879], [7.314, 9.859, 22.878], [3.81, 7.039, 20.573], [5.561, 3.196, 22.401], [7.344, 4.35, 20.676], [7.313, 8.487, 24.348], [10.811, 8.486, 24.359], [9.072, 8.448, 22.396], [7.972, 3.767, 14.35], [3.809, 6.048, 24.408], [3.769, 9.604, 20.641], [5.561, 0.472, 22.592], [10.808, 4.606, 22.884], [9.06, 5.724, 22.588], [7.312, 0.794, 24.406], [10.857, 7.071, 20.483], [9.056, 8.137, 20.279], [5.56, 7.194, 23.979], [3.81, 5.57, 19.179], [2.053, 8.448, 22.396], [9.063, 3.198, 22.399], [10.87, 9.599, 20.713], [5.522, 6.783, 18.653], [7.354, 1.793, 20.527], [2.06, 0.475, 22.59], [3.808, 4.607, 22.886], [5.56, 5.721, 22.593], [2.054, 2.912, 20.256], [10.794, 4.363, 20.689], [7.312, 3.236, 24.354], [5.593, 1.497, 18.75], [9.063, 0.475, 22.587], [7.565, 4.989, 16.83], [5.493, 4.296, 18.807], [2.06, 3.197, 22.403], [3.807, 8.487, 24.347], [7.311, 6.046, 24.406], [9.063, 1.942, 23.981], [7.311, 4.608, 22.883], [7.245, 5.597, 19.027], [5.562, 8.446, 22.396], [4.418, 4.615, 14.703], [5.611, 9.498, 18.813], [7.33, 0.318, 19.062], [9.03, 1.605, 18.564], [10.768, 1.802, 20.481], [2.123, 4.304, 18.807], [9.062, 7.194, 23.979], [3.998, -0.054, 16.9], [10.806, 3.234, 24.357], [10.771, 0.338, 19.021], [3.815, 0.405, 18.974], [2.057, 7.195, 23.98], [3.808, 4.343, 20.773], [10.808, 6.042, 24.408], [10.811, 9.856, 22.881], [10.811, 0.791, 24.408], [2.058, 5.723, 22.592], [5.555, 8.151, 20.307], [7.26, 7.04, 20.501], [9.1, 4.192, 18.755], [10.885, 5.63, 19.037], [3.811, 3.237, 24.358], [2.06, 1.941, 23.985], [3.169, 5.906, 13.598], [8.983, 9.965, 15.617], [1.957, 9.494, 18.673], [4.514, 7.497, 13.913], [7.367, 5.672, 14.868], [10.64, 5.12, 16.846], [4.062, 2.557, 14.439], [9.416, 6.149, 14.718], [2.045, 1.496, 18.716], [2.132, 6.794, 18.664], [1.75, 9.048, 16.437], [7.287, 9.57, 20.736], [5.554, 9.092, 16.575], [1.466, 0.422, 12.259], [6.459, 8.832, 10.222], [7.293, -0.167, 16.938], [10.544, 7.75, 16.513], [9.157, 3.471, 16.784], [3.81, 1.846, 20.482], [9.036, 6.678, 18.802]]}, "run_times": ["melt and quench of 2 cells with the learned potential PET-MAD, 64 runs (164 atoms): 2,056 to 6,137 s each on 4 vCPUs (AMD EPYC, Intel Xeon).", "r²SCAN relaxation, 128 runs (164 atoms): 102 to 1,683 s each on 16 vCPUs (AMD EPYC, Intel Xeon).", "HSE06 single point, 4 runs (164 atoms): 392 to 1,036 s each on 16 vCPUs (AMD EPYC, Intel Xeon)."]}